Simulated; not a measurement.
{"formula": "TiSi2", "space_group": "P6_222", "property": "phonon spectrum", "method": {"name": "harmonic phonons by finite displacements in r²SCAN", "program": "The DFT code for the forces and phonopy 4.13 for the interpolation, with our own scripts for the force constants and sums", "known_error": "In our tests on crystals that r²SCAN makes metals without moments, the entropy at 298 K was typically 2% from the measured one and at worst 13% too low (13 crystals), the highest optical frequency at Γ, without any longitudinal shift, typically 4% and at worst 14% (14), and the zone's boundary wasn't tested."}, "notes": ["The force constants are from frozen waves at 8 distinct wavevectors, on a superlattice that is at least 13 Å across.", "The electrons are smeared by 0.15 eV, which weakens any anomaly that comes from the Fermi surface.", "The sums over the modes are given whether or not the crystal survives to each temperature, and leave out anharmonicity, thermal expansion and the electrons' part.", "The k-points can move a metal's low modes far: in our tests a denser mesh raised one by half in one metal, and made a large imaginary one real in another.", "An instability that the Fermi surface causes between the calculated wavevectors could be missed, as could a weak one to a uniform strain.", "The Debye temperature is that of a Debye spectrum with the same mean frequency, and can lie far from the usual one, which rests on the sound waves.", "The dispersion's lines are in the reciprocal axes of the conventional cell, and run from Γ up to the wave that doubles the primitive cell. A point with * is interpolated, which is least sure for the lowest branches, and can make a real mode imaginary."], "structure": {"cell": {"a": 4.708, "c": 6.555}, "sites": [["Ti", "3c", 0.5, 0, 0], ["Si", "6i", 0.1615, 0.323, 0]], "relaxed_in": "r²SCAN", "starting_structure": "a calculated one from the Materials Cloud three-dimensional crystals database, as copied in the data set Massive Atomic Diversity"}, "values": {"has_imaginary_modes": false, "highest_frequency_cm-1": 427, "optical_frequencies_at_gamma_cm-1": [148, 209, 209, 231, 243, 243, 247, 249, 249, 279, 285, 285, 301, 302, 302, 313, 333, 333, 362, 362, 367, 381, 381, 395], "frequencies_at_zone_boundary_cm-1": {"A": [102, 102, 102, 157, 208, 226, 226, 229, 237, 237, 248, 267, 267, 275, 275, 299, 299, 300, 323, 323, 335, 339, 339, 357, 357, 372, 427], "M": [168, 176, 187, 190, 197, 204, 232, 236, 245, 254, 255, 264, 268, 274, 279, 282, 292, 302, 304, 313, 336, 355, 356, 358, 362, 388, 399], "L": [180, 190, 202, 203, 211, 222, 222, 226, 227, 241, 242, 258, 259, 278, 279, 283, 289, 309, 315, 317, 323, 347, 363, 367, 372, 394, 395]}, "dispersion_cm-1": {"(ζ, 0, 0)": {"ζ = 0": [0, 0, 0, 148, 209, 209, 231, 243, 243, 247, 249, 249, 279, 285, 285, 301, 302, 302, 313, 333, 333, 362, 362, 367, 381, 381, 395], "ζ = 1/4*": [96, 115, 169, 171, 216, 217, 219, 226, 229, 246, 252, 262, 271, 272, 276, 293, 299, 309, 316, 317, 329, 354, 356, 366, 376, 386, 396], "ζ = 1/2": [168, 176, 187, 190, 197, 204, 232, 236, 245, 254, 255, 264, 268, 274, 279, 282, 292, 302, 304, 313, 336, 355, 356, 358, 362, 388, 399]}, "(ζ, ζ, 0)": {"ζ = 0": [0, 0, 0, 148, 209, 209, 231, 243, 243, 247, 249, 249, 279, 285, 285, 301, 302, 302, 313, 333, 333, 362, 362, 367, 381, 381, 395], "ζ = 1/3": [165, 182, 184, 184, 204, 204, 226, 234, 234, 255, 255, 262, 262, 277, 291, 298, 298, 304, 309, 309, 309, 345, 356, 356, 358, 392, 392], "ζ = 1/2": [168, 176, 187, 190, 197, 204, 232, 236, 245, 254, 255, 264, 268, 274, 279, 282, 292, 302, 304, 313, 336, 355, 356, 358, 362, 388, 399]}, "(0, 0, ζ)": {"ζ = 0": [0, 0, 0, 148, 209, 209, 231, 243, 243, 247, 249, 249, 279, 285, 285, 301, 302, 302, 313, 333, 333, 362, 362, 367, 381, 381, 395], "ζ = 1/4*": [55, 63, 123, 135, 182, 222, 226, 227, 244, 244, 264, 264, 269, 273, 290, 300, 307, 308, 314, 317, 336, 342, 344, 359, 370, 384, 415], "ζ = 1/2": [102, 102, 102, 157, 208, 226, 226, 229, 237, 237, 248, 267, 267, 275, 275, 299, 299, 300, 323, 323, 335, 339, 339, 357, 357, 372, 427]}}, "density_of_states": {"bin_width_cm-1": 25, "percent_of_modes": [0, 0, 0, 0, 1, 2, 4, 6, 12, 12, 13, 12, 11, 8, 10, 7, 1, 0]}, "mean_frequency_cm-1": 275, "mean_frequency_by_element_cm-1": {"Ti": 277, "Si": 274}, "debye_temperature_of_the_mean_frequency_K": 527, "widest_gap_cm-1": 0, "zero_point_energy_meV_per_atom": 51.1, "vibrational_free_energy_meV_per_atom": {"50 K": 51, "100 K": 50, "200 K": 42, "298 K": 25, "600 K": -68, "1000 K": -248}, "vibrational_entropy_J_per_K_mol_atoms": {"50 K": 0.4, "100 K": 3.4, "200 K": 12.7, "298 K": 20.7, "600 K": 36.8, "1000 K": 49.2}, "isochoric_heat_capacity_J_per_K_mol_atoms": {"50 K": 1.4, "100 K": 8.5, "200 K": 18.1, "298 K": 21.5, "600 K": 24.0, "1000 K": 24.6}, "isochoric_specific_heat_at_298_K_J_per_g_K": 0.619, "mean_on_site_force_constant_N_per_m": {"Ti": 232, "Si": 132}, "rms_displacement_along_one_axis_at_298_K_Å": {"Ti": 0.055, "Si": 0.07}, "rms_displacement_along_one_axis_at_0_K_Å": {"Ti": 0.037, "Si": 0.049}, "rms_displacement_by_axis_at_298_K_Å": {"Ti": {"c": 0.054, "perpendicular to c": 0.056}, "Si": {"c": 0.066, "perpendicular to c": 0.073}}}, "measured": ["Measured on TiSi2 (Fddd): Debye temperature 662 K (single crystal, calorimetric, T^3 term of the specific heat).", "Measured on TiSi2 (Fddd): Debye temperature 727 K (single crystal, from elastic constants, Hill average of Nakamura's measured single-crystal elastic constants).", "Measured on TiSi2 (Fddd): heat capacity 65.49 J/(mol K) (298 K).", "Measured on TiSi2 (Fddd): heat capacity 65.49 J/(mol K), or 21.83 J/(K·mol of atoms) (298 K).", "Measured on TiSi2 (Fddd): standard entropy 61.1 J/(mol K) (298.15 K).", "Measured on TiSi2 (Fddd): standard entropy 61.1 J/(mol K), or 20.4 J/(K·mol of atoms) (298.15 K).", "Measured on TiSi2 (Fddd): standard entropy 61.086 J/(mol K) (298 K)."], "ground_state": {"method": "r²SCAN", "program": "dft", "energy_above_hull_meV_per_atom": 38, "magnetic_order": "none"}, "notes_on_the_results": {"notes": ["The zone's boundary is listed only where a wave doubles the cell. The softest mode there has 53% of its kinetic energy on Si and 47% on Ti, and moves the atoms mostly perpendicular to c.", "The spectrum has no gap wider than 6 cm⁻¹.", "The remaining notes are on the crystal's structure and ground state.", "The crystal lies 38 meV per atom above another structure of this formula, one from the Materials Project in space group Cmcm.", "Another structure of this formula, a measured one (COD 1532210) in space group Fddd, lies 15 meV per atom below the crystal."]}, "run_times": {"this_property": ["r²SCAN single point (9 atoms, 864 k-points): 27 s on 4 vCPUs (AMD EPYC).", "r²SCAN single point, 48 runs: from 21 s (9 atoms, 864 k-points) to 2.7 min (54 atoms, 144 k-points) on 16 vCPUs, summing to 60 min.", "phonopy, phonon spectrum and thermal properties from given force constants (9 atoms): 2 s on 4 vCPUs (AMD EPYC).", "phonopy, phonon density of states from given force constants (9 atoms): 2 s on 4 vCPUs (AMD EPYC).", "phonopy, phonon dispersion from given force constants (9 atoms): 2 s on 4 vCPUs (AMD EPYC).", "Together these used 16 vCPU-hours."]}}